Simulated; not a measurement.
{"formula": "SrCuInS3", "space_group": "P2_1/m", "property": "point defect", "of": {"defect": "Sr vacancy"}, "method": {"name": "r²SCAN supercell at one k-point, searched from several starting structures in PBEsol, corrected for its size, and set against HSE06's band edges", "program": "VASP 6.6.1, with our DFT code for the band edges and the permittivity, and pydefect 0.10.1 for the correction"}, "notes": ["Charges from +2 to −2 were calculated, in a supercell of 48 atoms whose images lie 10.2 Å apart. There, at one mean-value k-point, away from Γ, VASP relaxed 30 defect structures with PBEsol, and then, with r²SCAN, the best at each charge that the defect held. A relaxation stops, often at its first step in the second functional, once it is predicted to gain under 4 meV more in the first or 8 meV in the second, and that gain is counted. One that runs out of steps may have up to 50 meV left. The size correction (after Kumagai and Oba) uses a static permittivity of 12 to 21 by axis.", "At a charge of 0 or above, the vacancy's holes can bond the anions around it in many ways. So further starting structures brought those anions together, or moved one towards the empty site. The most promising new structures, if any, were also relaxed in r²SCAN, and count where it finds them clearly lower. A still lower one isn't ruled out.", "The remaining notes are on the crystal's structure and ground state.", "r²SCAN puts Cu's and Ag's filled d levels too high, so such a compound's gap is typically 0.6 to 1.1 eV too narrow, and can close."], "caution": "Some of these results are doubtful; see the notes after them.", "structure": {"cell": {"a": 8.117, "b": 3.914, "c": 8.478, "beta": 104.28}, "sites": [["Sr", "2e", 0.1881, 0.25, 0.2435], ["Cu", "2e", 0.0696, 0.25, 0.5795], ["In", "2e", 0.667, 0.25, 0.1561], ["S", "2e", 0.1117, 0.25, 0.8631], ["S", "2e", 0.56, 0.25, 0.8422], ["S", "2e", 0.7754, 0.25, 0.4702]], "relaxed_in": "r²SCAN", "starting_structure": "a calculated one from the Open Quantum Materials Database"}, "values": {"host_band_gap_eV": 1.67, "stable_charges": [-1, -2], "further_charges_may_be_stable": true, "transition_levels": [{"charges": "-1/-2", "above_valence_band_eV": null, "below_conduction_band_eV": null}], "formation_energy_with_fermi_level_at_valence_band_top_eV": {"-1": null, "-2": 1.51}, "formation_energy_with_fermi_level_in_mid_gap_eV": -0.15, "growth_for_these_energies": {"favours_the_defect": "most", "chemical_potentials_from_elements_at_0_K_eV": {"Sr": -4.64}, "in_equilibrium_with": ["the phases into which the crystal would decompose, in its place", "solid SrS from the Materials Project", "solid CuInS₂ from the Materials Project", "solid Cu₂InS₃ from Alexandria", "solid SrIn₂S₄ from the Materials Project"]}, "opposite_growth": {"chemical_potentials_from_elements_at_0_K_eV": {"Sr": -3.93}, "in_equilibrium_with": ["the phases into which the crystal would decompose, in its place", "elemental Cu", "solid CuInS₂ from the Materials Project", "solid SrIn₂S₄ from the Materials Project"], "adds_to_formation_energy_eV": 0.71}}, "ground_state": {"method": "r²SCAN", "program": "our DFT code", "energy_above_hull_meV_per_atom": 48, "magnetic_order": "none"}, "notes_on_the_results": {"notes": ["Aligned by the mean electrostatic potential, HSE06's valence-band top lies 0.66 eV below r²SCAN's, and its conduction-band bottom 0.01 eV above r²SCAN's, whose gap is 1.00 eV with the supercell's settings. Unless it is said below, a deep level stays put while those edges move, so its depth changes by that edge's shift.", "The level (−1/−2) isn't settled: at a charge of −1, the search for a trapped hole found only one that has at most a quarter of its orbital on any one atom, and whose depth this method can't give. Such a carrier can still be a small polaron that one atom shares with its neighbours. By r²SCAN or r²SCAN+rVV10, with the self-interaction taken out, most that we examined had over two thirds of their orbital on seven atoms. It isn't known whether the defect can turn positive.", "At a charge of −2, its 7 nearest S (at first 3.05 to 3.13 Å away) move about 0.05 Å outwards, and its 3 nearest Cu (at first 3.22 to 3.46 Å away) move about 0.05 Å inwards.", "These energies put the crystal 48 meV per atom above its competing phases of other formulas, so it is taken as level with them, which narrows the chemical potentials' range or fixes them.", "These further numbers aren't settled. A state at a charge of −1 isn't counted, since a carrier might trap itself more deeply. If it is counted, then by r²SCAN's own states, at +2, +1, 0, −1 and −2, (0/−1) lies 1.05 eV inside the valence band, and (−1/−2) lies 0.76 eV above the valence-band top. A carrier in a wide orbital is counted from its band edge there, and moves with it from r²SCAN to HSE06. The energy of a hole in a wide orbital depends on the cell. At its one k-point, the perfect crystal's highest filled level lies 0.25 eV below the valence-band top. At a charge of −1 the search for a trapped hole found one that is bound by 0.50 eV, but only 24% of it lies on its leading atom. The distortion that traps the hole costs 0.27 eV, so that its light would peak at 0.89 eV.", "Whether a charge more positive than −1 is stable isn't known, since that turns on an energy that this method can't give.", "These numbers aren't settled, and are only for information. With the Fermi level at the valence-band top, the formation energy came out at 3.00 eV at a charge of +2, 1.73 eV at +1, 1.20 eV or less at 0 and 1.26 eV or less at −1. A bound isn't a run's energy, but that of the next charge with a weakly bound carrier added.", "With the Fermi level less than 0.91 eV below the conduction-band bottom its energy is below zero, so it would form until it had pushed the Fermi level back."], "on_the_method": {"known_error": "This sort of defect wasn't checked systematically, but donors' levels deeper than 0.1 eV were 0.4 eV from measured ones on average, and anion vacancies' 0.6 eV; formation energies were 0.5 eV off for Schottky and Frenkel pairs, nearly all in halides, and a like calculation of neutral oxygen vacancies was 0.8 eV off."}}, "run_times": {"this_property": ["Our DFT code, r²SCAN single point (12 atoms, 36 k-points): 11 s on 4 vCPUs (Intel Xeon).", "Our DFT code, HSE06 single point with band energies (12 atoms, 70 k-points, bands at 1 k-point): 97 s on 16 vCPUs (AMD EPYC).", "Our DFT code, r²SCAN single point with band energies (12 atoms, 72 k-points, bands at 4 k-points): 20 s on 4 vCPUs (Intel Xeon).", "Our DFT code, r²SCAN DFPT Γ-point phonons, permittivity and Born charges with their ground state (12 atoms, 80 k-points, further k-points of its own for the field's response): 91 s on 16 vCPUs (Intel Xeon).", "pydefect, finite-size charge corrections, 27 runs: 2 to 4 s each on 4 vCPUs (Intel Xeon), summing to 65 s.", "Its runs, timed or not, include those on the perfect crystal, and any on an element, but not those behind its hull of competing phases."]}}